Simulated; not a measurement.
{"material": "TiN on AlGaAs₂(110)", "family": "semiconductors under one contact", "design": {"semiconductor": "AlGaAs2", "face": "(110)", "contact": "TiN"}, "name": "TiN on AlGaAs₂(110)", "semiconductor": "AlGaAs2", "semiconductor_face": "(110)", "contact": "TiN", "contact_structure": "rock salt", "contact_space_group": "Fm-3m", "spin": "none, so any magnetic order is left out", "terminating_element": null, "segregated_element": null, "method": "Periodic cells of alternating semiconductor and contact, each with two interfaces and its own orientation of the contact, which takes the strain. The learned potential PET-MAD chose each cell's endings and arrangement. Our DFT code then relaxed all but the semiconductor's middle in r²SCAN (PAW, 480 eV). A barrier joins r²SCAN's Fermi level to the bulk's HSE06 band edges through the electrostatic potential in that middle, with spin–orbit coupling in the valence edge. It and the interface energy are means of the cell's two interfaces. The interface energy is against the bulk semiconductor and the strained contact, whose strain energy is the learned potential's, at the chemical potentials given, which are in the middle of any range that is left free, and against the pure element for any added atoms. That with no reservoir has each cell at the potentials that favour it least, of those that the two crystals allow with the difference between the two mixed elements held as given. A relaxation has settled once its forces are under 0.12 eV/Å and the next step promises under 0.03 eV, or once they are under 0.35 eV/Å and two steps have gained under 0.03 eV.", "check_against_measurements": {"summary": "The calculated electron barriers were compared with 84 published values, for cleanly laid metals and a few silicides on 16 semiconductors, and their difference between two semiconductors under one contact was 0.42 eV off (root mean square), or 0.38 eV without two partly finished cases. Diamond, SiC, GaN and ZnO were then set aside, as their barriers had been 0.6 to 1.2 eV off in separate checks of changing the contact, and on the other eleven it was 0.30 eV off, against 0.58 eV for predicting none, with barriers that were 0.16 eV too low on average, and nearly 0.4 eV on ZnS, ZnTe and CdTe. The difference between two contacts on one III–V crystal was worse than predicting none, and so was that between two nitrides or other such compounds on Si or Ge. On Ge, counting a later comparison, six of the seven contacts that were calculated under 0.35 eV measure 0.49 to 0.60. The ordered alloys, InAs, GaSb, AlSb, AlP, BP, BAs, BeTe, CdSe, the polar faces of CdS, compound contacts on any of these but Si and Ge, hole barriers, interface energies and the effect of changing the face are unchecked.", "properties": {"electron barrier": {"bar": "missed, with an error in a change of 0.42 eV, against a bar of 0.40 and 1.50 for predicting no change, once two partly finished cases are counted", "least_change_taken_as_resolved": "0.45 eV"}}, "failed": {"a barrier's change between two contacts on one III–V crystal": "an error in a change of 0.22 eV, against a bar of 0.40 and 0.17 for predicting no change", "a barrier's change between two nitrides or other such compounds on Si or Ge": "an error in a change of 0.36 eV, against a bar of 0.40 and 0.26 for predicting no change"}}, "notes": ["arsenic's chemical potential is against its layers as r²SCAN relaxed them, which lie much further apart than in grey arsenic", "every interface is clean and at 0 K; the search lets the outer 3 to 4 Å of each crystal mix, which for a reactive metal can take up most or all of the contact, as that may be only 11 Å thick", "the search is short and can miss the lowest arrangement, and the barriers have no image lowering or band bending", "the k-mesh is shifted to leave out the zone's centre, so states at a band's very edge aren't sampled; a negative barrier means that the Fermi level lies in the band, and its size is rough", "VASP supplied the band edges' small steps from the k-mesh to the true extrema, and the spin–orbit shift", "the two mixed elements' chemical potentials differ as the energies of formation of AlAs and GaAs do, or as nearly as the contact allows", "AlGaAs₂ is an ordered crystal, which stands for the alloy with equal parts", "a parent compound's calculated gap is 0.2 to 0.4 eV too narrow, so this crystal's is probably narrower than the real alloy's"], "caution": "Some of these results are doubtful; see the notes after them.", "electron_barrier_eV": 0.75, "hole_barrier_eV": 0.99, "hse06_band_gap_eV": 1.74, "interface_energy_J_per_m2": 1.75, "interface_energy_with_no_reservoir_J_per_m2": 2.8, "values_are": "means over the cells", "cells_without_a_result": 0, "barrier_standard_error_eV": 0.08, "barrier_standard_error_is": "from the 0.14 eV by which such a contact's cells usually scatter", "chemical_potentials_against_the_elements_eV": {"Al": -0.79, "Ga": -0.45, "As": -0.45, "Ti": -1.95, "N": -1.95}, "cells": [{"contact_face": "(100)", "contact_strains_percent": [0.6, -5.3], "area_angstrom2": 68.3, "formula": "Al21As45Ga24N56Ti56", "electron_barrier_eV": 0.69, "hole_barrier_eV": 1.05, "interface_energy_J_per_m2": 1.61, "k_mesh": [6, 2, 1], "largest_force_eV_per_angstrom": 0.081, "relaxation_settled": true, "thickest_mixed_layer_angstrom": 0.0, "contact_atoms": 112, "contact_atoms_over_3.6_angstrom_from_the_semiconductors": 90, "structure_from_the_learned_potential": {"lattice_angstrom": [[0.0, 5.667, 0.0], [-12.044, 0.0, 0.0], [4.007, -2.828, 46.784]], "species": ["N", "N", "N", "N", "N", "Ti", "Ti", "Ti", "Ti", "N", "N", "N", "Ti", "Ti", "Ti", "Ti", "Ti", "Ti", "Ti", "Ti", "N", "N", "Ti", "Ti", "Ti", "N", "N", "Ti", "N", "N", "N", "N", "Ga", "As", "As", "As", "Ga", "Ga", "Al", "Al", "As", "Al", "As", "As", "As", "As", "As", "Ga", "Ga", "Ga", "Al", "Al", "Al", "As", "As", "As", "Ga", "As", "Ga", "As", "Ga", "As", "Al", "Al", "Al", "As", "As", "As", "Ga", "As", "Ga", "As", "Ga", "As", "Al", "Al", "Al", "As", "As", "As", "Ga", "As", "Ga", "As", "Ga", "As", "Al", "Al", "Al", "As", "As", "As", "Ga", "As", "Ga", "As", "Ga", "As", "As", "As", "As", "Al", "Al", "Al", "Ga", "Ga", "Ga", "As", "As", "As", "As", "As", "Al", "As", "Al", "Al", "Ga", "Ga", "As", "As", "As", "Ga", "N", "N", "N", "N", "Ti", "N", "N", "Ti", "Ti", "Ti", "N", "N", "Ti", "Ti", "Ti", "Ti", "Ti", "Ti", "Ti", "Ti", "N", "N", "Ti", "N", "Ti", "Ti", "Ti", "N", "N", "N", "N", "N", "N", "N", "N", "N", "N", "N", "N", "N", "Ti", "Ti", "Ti", "Ti", "Ti", "Ti", "Ti", "Ti", "N", "N", "N", "N", "N", "N", "N", "N", "Ti", "Ti", "Ti", "Ti", "Ti", "Ti", "Ti", "Ti", "N", "N", "N", "N", "N", "N", "N", "N", "Ti", "Ti", "Ti", "Ti", "Ti", "Ti", "Ti", "Ti"], "cartesian_positions_angstrom": [[0.008, 4.746, -19.114], [0.008, 1.913, -19.112], [-3.009, 4.744, -19.104], [-9.019, 4.744, -19.103], [-6.014, 4.745, -19.084], [-1.499, 0.497, -19.15], [-10.533, 0.497, -19.15], [-1.497, 3.331, -19.141], [-10.535, 3.331, -19.141], [-9.026, 1.915, -19.074], [-3.002, 1.915, -19.074], [-6.014, 1.913, -19.061], [-4.512, 0.513, -19.111], [-7.52, 0.513, -19.11], [-4.514, 3.314, -19.105], [-7.518, 3.314, -19.105], [-2.999, 4.75, -17.101], [-9.029, 4.749, -17.1], [0.006, 1.907, -17.09], [-6.014, 4.746, -17.076], [-1.499, 0.492, -17.043], [-10.531, 0.491, -17.042], [0.008, 4.742, -16.979], [-9.058, 1.916, -16.931], [-2.974, 1.917, -16.931], [-10.544, 3.34, -16.962], [-1.485, 3.34, -16.963], [-6.016, 1.916, -16.925], [-4.494, 0.49, -16.94], [-7.535, 0.49, -16.94], [-4.497, 3.338, -16.889], [-7.532, 3.337, -16.889], [0.004, 5.511, -14.31], [-2.063, 1.512, -14.22], [-9.973, 1.514, -14.222], [-6.019, 1.481, -14.148], [-3.992, 0.322, -13.525], [-8.048, 0.324, -13.523], [-10.076, 2.814, -12.134], [-1.961, 2.815, -12.135], [0.004, 4.272, -12.128], [-6.018, 2.835, -12.072], [-3.995, 4.198, -11.951], [-8.04, 4.198, -11.951], [-10.044, 1.425, -10.082], [-1.992, 1.425, -10.082], [-6.018, 1.422, -10.046], [0.003, 5.636, -10.078], [-8.04, 5.676, -9.966], [-3.998, 5.676, -9.967], [-10.053, 2.816, -8.047], [-1.99, 2.816, -8.047], [-6.022, 2.832, -8.028], [0.0, 4.244, -8.044], [-8.038, 4.225, -8.007], [-4.005, 4.225, -8.007], [-8.029, 0.0, -6.022], [-10.037, 1.422, -6.022], [-4.015, 0.0, -6.022], [-6.022, 1.422, -6.022], [0.0, 0.0, -6.022], [-2.007, 1.422, -6.022], [-10.037, 2.833, -4.015], [-6.022, 2.833, -4.015], [-2.007, 2.833, -4.015], [-8.029, 4.245, -4.015], [-4.015, 4.245, -4.015], [0.0, 4.245, -4.015], [-8.029, 0.0, -2.007], [-10.037, 1.422, -2.007], [-4.015, 0.0, -2.007], [-6.022, 1.422, -2.007], [0.0, 0.0, -2.007], [-2.007, 1.422, -2.007], [-10.037, 2.833, 0.0], [-6.022, 2.833, 0.0], [-2.007, 2.833, 0.0], [-8.029, 4.245, 0.0], [-4.015, 4.245, 0.0], [0.0, 4.245, 0.0], [-8.029, 0.0, 2.007], [-10.037, 1.422, 2.007], [-4.015, 0.0, 2.007], [-6.022, 1.422, 2.007], [0.0, 0.0, 2.007], [-2.007, 1.422, 2.007], [-10.037, 2.833, 4.015], [-6.022, 2.833, 4.015], [-2.007, 2.833, 4.015], [-8.029, 4.245, 4.015], [-4.015, 4.245, 4.015], [0.0, 4.245, 4.015], [-8.029, 0.0, 6.022], [-10.037, 1.422, 6.022], [-4.015, 0.0, 6.022], [-6.022, 1.422, 6.022], [0.0, 0.0, 6.022], [-2.007, 1.422, 6.022], [-12.038, 4.224, 8.006], [-4.026, 4.225, 8.007], [-8.032, 4.243, 8.044], [-2.01, 2.831, 8.028], [-10.022, 2.815, 8.046], [-6.041, 2.815, 8.047], [-12.032, 5.675, 9.966], [-4.031, 5.675, 9.967], [-8.031, 5.635, 10.079], [-2.009, 1.42, 10.046], [-10.026, 1.424, 10.082], [-6.036, 1.425, 10.084], [-12.035, 4.196, 11.948], [-4.035, 4.196, 11.949], [-2.014, 2.834, 12.069], [-8.035, 4.276, 12.132], [-9.999, 2.814, 12.133], [-6.072, 2.814, 12.136], [-12.026, 0.326, 13.51], [-4.036, 0.329, 13.511], [-2.008, 1.481, 14.148], [-5.962, 1.513, 14.222], [-10.103, 1.512, 14.221], [-8.031, 5.514, 14.309], [-3.527, 3.342, 16.885], [-0.491, 3.342, 16.886], [-0.489, 0.494, 16.938], [-3.53, 0.494, 16.938], [-2.01, 1.919, 16.924], [-9.524, 3.344, 16.958], [-6.539, 3.344, 16.958], [-5.055, 1.92, 16.934], [-11.011, 1.921, 16.932], [-8.032, 4.747, 16.978], [-6.527, 0.495, 17.042], [-9.537, 0.496, 17.043], [-2.009, 4.749, 17.074], [-8.033, 1.911, 17.087], [-5.023, 4.753, 17.099], [-11.04, 4.753, 17.1], [-3.514, 3.317, 19.103], [-0.51, 3.317, 19.103], [-3.515, 0.516, 19.108], [-0.508, 0.516, 19.108], [-2.01, 1.916, 19.057], [-11.042, 1.919, 19.072], [-6.531, 3.334, 19.139], [-5.022, 1.919, 19.072], [-9.536, 3.334, 19.14], [-6.528, 0.5, 19.149], [-9.539, 0.5, 19.15], [-2.01, 4.748, 19.081], [-5.015, 4.747, 19.101], [-11.049, 4.747, 19.101], [-8.032, 1.917, 19.11], [-8.032, 4.75, 19.111], [-0.507, 3.333, 21.256], [-9.54, 3.333, 21.271], [-6.523, 3.333, 21.271], [-3.512, 3.333, 21.256], [-0.507, 0.5, 21.261], [-9.54, 0.5, 21.28], [-6.523, 0.5, 21.28], [-3.512, 0.5, 21.261], [-11.048, 4.751, 21.221], [-8.033, 4.751, 21.245], [-5.019, 4.751, 21.222], [-2.011, 4.751, 21.205], [-11.05, 1.918, 21.222], [-8.033, 1.918, 21.23], [-5.017, 1.918, 21.221], [-2.011, 1.917, 21.203], [-11.046, 1.917, 23.39], [-8.03, 1.917, 23.385], [-5.014, 1.917, 23.39], [-2.008, 1.917, 23.388], [-11.046, 4.75, 23.391], [-8.03, 4.75, 23.396], [-5.014, 4.75, 23.391], [-2.008, 4.75, 23.392], [-9.541, 3.335, 23.39], [-6.522, 3.335, 23.39], [-3.512, 3.335, 23.391], [-0.507, 3.335, 23.391], [-9.541, 0.501, 23.395], [-6.522, 0.502, 23.395], [-3.512, 0.501, 23.394], [-0.507, 0.501, 23.394], [-9.539, 0.501, 25.51], [-6.522, 0.501, 25.51], [-3.511, 0.501, 25.525], [-0.505, 0.501, 25.525], [-9.539, 3.335, 25.502], [-6.522, 3.335, 25.502], [-3.511, 3.335, 25.52], [-0.505, 3.335, 25.52], [-8.032, 1.919, 25.54], [-5.017, 1.919, 25.565], [-2.01, 1.919, 25.581], [-11.046, 1.919, 25.565], [-8.032, 4.753, 25.556], [-5.015, 4.753, 25.564], [-2.01, 4.752, 25.582], [-11.048, 4.753, 25.564]]}, "structure_relaxed_in_r2scan": {"lattice_angstrom": [[0.0, 5.667, 0.0], [-12.044, 0.0, 0.0], [4.01, -2.826, 46.746]], "species": ["N", "N", "N", "N", "N", "Ti", "Ti", "Ti", "Ti", "N", "N", "N", "Ti", "Ti", "Ti", "Ti", "Ti", "Ti", "Ti", "Ti", "N", "N", "Ti", "Ti", "Ti", "N", "N", "Ti", "N", "N", "N", "N", "Ga", "As", "As", "As", "Ga", "Ga", "Al", "Al", "As", "Al", "As", "As", "As", "As", "As", "Ga", "Ga", "Ga", "Al", "Al", "Al", "As", "As", "As", "Ga", "As", "Ga", "As", "Ga", "As", "Al", "Al", "Al", "As", "As", "As", "Ga", "As", "Ga", "As", "Ga", "As", "Al", "Al", "Al", "As", "As", "As", "Ga", "As", "Ga", "As", "Ga", "As", "Al", "Al", "Al", "As", "As", "As", "Ga", "As", "Ga", "As", "Ga", "As", "As", "As", "As", "Al", "Al", "Al", "Ga", "Ga", "Ga", "As", "As", "As", "As", "As", "Al", "As", "Al", "Al", "Ga", "Ga", "As", "As", "As", "Ga", "N", "N", "N", "N", "Ti", "N", "N", "Ti", "Ti", "Ti", "N", "N", "Ti", "Ti", "Ti", "Ti", "Ti", "Ti", "Ti", "Ti", "N", "N", "Ti", "N", "Ti", "Ti", "Ti", "N", "N", "N", "N", "N", "N", "N", "N", "N", "N", "N", "N", "N", "Ti", "Ti", "Ti", "Ti", "Ti", "Ti", "Ti", "Ti", "N", "N", "N", "N", "N", "N", "N", "N", "Ti", "Ti", "Ti", "Ti", "Ti", "Ti", "Ti", "Ti", "N", "N", "N", "N", "N", "N", "N", "N", "Ti", "Ti", "Ti", "Ti", "Ti", "Ti", "Ti", "Ti"], "cartesian_positions_angstrom": [[0.005, 4.741, -19.101], [0.005, 1.909, -19.098], [-3.015, 4.741, -19.088], [-9.019, 4.741, -19.088], [-6.017, 4.742, -19.071], [-1.496, 0.493, -19.108], [-10.538, 0.493, -19.108], [-1.497, 3.323, -19.107], [-10.538, 3.323, -19.107], [-9.033, 1.909, -19.065], [-3.002, 1.909, -19.065], [-6.017, 1.91, -19.063], [-4.514, 0.511, -19.069], [-7.52, 0.511, -19.069], [-4.517, 3.307, -19.069], [-7.517, 3.307, -19.069], [-2.997, 4.738, -17.062], [-9.037, 4.738, -17.062], [0.005, 1.91, -17.053], [-6.017, 4.742, -17.05], [-1.499, 0.484, -17.044], [-10.535, 0.484, -17.044], [0.005, 4.741, -16.944], [-9.063, 1.909, -16.916], [-2.971, 1.909, -16.916], [-10.544, 3.336, -16.973], [-1.49, 3.336, -16.973], [-6.017, 1.909, -16.909], [-4.496, 0.483, -16.932], [-7.539, 0.483, -16.933], [-4.498, 3.33, -16.912], [-7.536, 3.33, -16.913], [0.003, 5.517, -14.323], [-2.046, 1.503, -14.216], [-9.994, 1.505, -14.215], [-6.02, 1.512, -14.135], [-3.996, 0.355, -13.525], [-8.044, 0.355, -13.526], [-10.079, 2.818, -12.138], [-1.962, 2.817, -12.139], [0.002, 4.285, -12.132], [-6.02, 2.856, -12.052], [-3.995, 4.208, -11.967], [-8.046, 4.208, -11.967], [-10.051, 1.43, -10.08], [-1.99, 1.43, -10.081], [-6.021, 1.422, -10.045], [0.001, 5.637, -10.079], [-8.044, 5.684, -9.982], [-3.998, 5.684, -9.982], [-10.054, 2.821, -8.047], [-1.988, 2.821, -8.048], [-6.021, 2.836, -8.032], [0.001, 4.253, -8.038], [-8.038, 4.234, -8.011], [-4.004, 4.234, -8.011], [-8.029, 0.0, -6.022], [-10.037, 1.422, -6.022], [-4.015, 0.0, -6.022], [-6.022, 1.422, -6.022], [0.0, 0.0, -6.022], [-2.007, 1.422, -6.022], [-10.037, 2.833, -4.015], [-6.022, 2.833, -4.015], [-2.007, 2.833, -4.015], [-8.029, 4.245, -4.015], [-4.015, 4.245, -4.015], [0.0, 4.245, -4.015], [-8.029, 0.0, -2.007], [-10.037, 1.422, -2.007], [-4.015, 0.0, -2.007], [-6.022, 1.422, -2.007], [0.0, 0.0, -2.007], [-2.007, 1.422, -2.007], [-10.037, 2.833, 0.0], [-6.022, 2.833, 0.0], [-2.007, 2.833, 0.0], [-8.029, 4.245, 0.0], [-4.015, 4.245, 0.0], [0.0, 4.245, 0.0], [-8.029, 0.0, 2.007], [-10.037, 1.422, 2.007], [-4.015, 0.0, 2.007], [-6.022, 1.422, 2.007], [0.0, 0.0, 2.007], [-2.007, 1.422, 2.007], [-10.037, 2.833, 4.015], [-6.022, 2.833, 4.015], [-2.007, 2.833, 4.015], [-8.029, 4.245, 4.015], [-4.015, 4.245, 4.015], [0.0, 4.245, 4.015], [-8.029, 0.0, 6.022], [-10.037, 1.422, 6.022], [-4.015, 0.0, 6.022], [-6.022, 1.422, 6.022], [0.0, 0.0, 6.022], [-2.007, 1.422, 6.022], [-12.035, 4.236, 8.013], [-4.024, 4.236, 8.013], [-8.03, 4.254, 8.04], [-2.008, 2.837, 8.033], [-10.019, 2.821, 8.049], [-6.04, 2.821, 8.049], [-12.029, 5.686, 9.984], [-4.031, 5.686, 9.984], [-8.03, 5.638, 10.083], [-2.008, 1.425, 10.047], [-10.021, 1.432, 10.084], [-6.039, 1.433, 10.084], [-12.027, 4.212, 11.971], [-4.033, 4.212, 11.971], [-2.008, 2.858, 12.057], [-8.03, 4.288, 12.138], [-9.994, 2.819, 12.144], [-6.066, 2.819, 12.144], [-12.029, 0.358, 13.531], [-4.031, 0.358, 13.531], [-2.008, 1.516, 14.144], [-5.98, 1.508, 14.223], [-10.079, 1.508, 14.223], [-8.03, 5.52, 14.333], [-3.526, 3.336, 16.925], [-0.488, 3.336, 16.925], [-0.485, 0.488, 16.945], [-3.529, 0.488, 16.945], [-2.007, 1.914, 16.922], [-9.524, 3.342, 16.985], [-6.534, 3.342, 16.985], [-5.054, 1.915, 16.929], [-11.005, 1.915, 16.929], [-8.029, 4.747, 16.956], [-6.525, 0.49, 17.056], [-9.533, 0.49, 17.056], [-2.007, 4.748, 17.062], [-8.029, 1.916, 17.066], [-5.027, 4.744, 17.075], [-11.031, 4.744, 17.075], [-3.507, 3.313, 19.082], [-0.507, 3.313, 19.082], [-3.51, 0.517, 19.082], [-0.504, 0.517, 19.082], [-2.007, 1.916, 19.076], [-11.036, 1.916, 19.078], [-6.528, 3.33, 19.119], [-5.022, 1.916, 19.078], [-9.53, 3.33, 19.119], [-6.528, 0.5, 19.121], [-9.53, 0.5, 19.121], [-2.007, 4.749, 19.083], [-5.009, 4.747, 19.101], [-11.049, 4.747, 19.101], [-8.029, 1.915, 19.11], [-8.029, 4.748, 19.114], [-0.504, 3.332, 21.23], [-9.537, 3.333, 21.247], [-6.522, 3.333, 21.247], [-3.511, 3.332, 21.23], [-0.504, 0.5, 21.233], [-9.538, 0.5, 21.254], [-6.521, 0.5, 21.254], [-3.51, 0.5, 21.233], [-11.045, 4.748, 21.258], [-8.03, 4.75, 21.269], [-5.014, 4.748, 21.258], [-2.008, 4.748, 21.227], [-11.051, 1.917, 21.258], [-8.03, 1.918, 21.247], [-5.008, 1.917, 21.258], [-2.008, 1.916, 21.25], [-11.044, 1.917, 23.382], [-8.029, 1.916, 23.377], [-5.014, 1.917, 23.382], [-2.007, 1.916, 23.38], [-11.044, 4.75, 23.377], [-8.029, 4.749, 23.382], [-5.014, 4.75, 23.377], [-2.007, 4.749, 23.379], [-9.542, 3.333, 23.376], [-6.516, 3.333, 23.377], [-3.51, 3.333, 23.379], [-0.504, 3.333, 23.38], [-9.542, 0.5, 23.383], [-6.516, 0.5, 23.383], [-3.51, 0.5, 23.381], [-0.504, 0.5, 23.38], [-9.537, 0.5, 25.513], [-6.522, 0.5, 25.512], [-3.511, 0.499, 25.53], [-0.504, 0.499, 25.53], [-9.538, 3.334, 25.505], [-6.521, 3.334, 25.505], [-3.51, 3.334, 25.526], [-0.504, 3.334, 25.526], [-8.029, 1.917, 25.49], [-5.014, 1.916, 25.502], [-2.007, 1.915, 25.532], [-11.045, 1.916, 25.502], [-8.03, 4.752, 25.512], [-5.008, 4.751, 25.501], [-2.007, 4.75, 25.509], [-11.051, 4.751, 25.501]]}}, {"contact_face": "(111)", "contact_strains_percent": [6.6, 0.1], "area_angstrom2": 91.0, "formula": "Al28As62Ga32N55Ti66", "electron_barrier_eV": 0.66, "hole_barrier_eV": 1.08, "interface_energy_J_per_m2": 1.77, "rough_electron_barriers_at_the_semiconductors_upper_and_lower_faces_from_the_field_in_its_middle_eV": [0.72, 0.6], "k_mesh": [4, 2, 1], "largest_force_eV_per_angstrom": 0.084, "relaxation_settled": true, "thickest_mixed_layer_angstrom": 0.0, "contact_atoms": 121, "contact_atoms_over_3.6_angstrom_from_the_semiconductors": 78, "structure_from_the_learned_potential": {"lattice_angstrom": [[8.029, 0.0, 0.0], [0.0, 11.333, 0.0], [2.467, -4.069, 44.448]], "species": ["Ti", "Ti", "Ti", "Ti", "Ti", "Ti", "Ti", "Ti", "Ti", "Ti", "Ti", "N", "N", "N", "N", "N", "N", "N", "N", "N", "N", "N", "Ti", "Ti", "Ti", "Ti", "Ti", "Ti", "Ti", "Ti", "Ti", "Ti", "Ti", "As", "As", "As", "As", "Ga", "As", "Ga", "Ga", "Ga", "Al", "Al", "Al", "Al", "As", "As", "As", "As", "As", "As", "Ga", "Ga", "As", "As", "Ga", "Ga", "Al", "Al", "Al", "Al", "As", "As", "As", "As", "Ga", "As", "Ga", "As", "Ga", "As", "Ga", "As", "Al", "Al", "Al", "Al", "As", "As", "As", "As", "Ga", "As", "Ga", "As", "Ga", "As", "Ga", "As", "Al", "Al", "Al", "Al", "As", "As", "As", "As", "Ga", "As", "Ga", "As", "Ga", "As", "Ga", "As", "Al", "Al", "Al", "Al", "As", "As", "As", "As", "Ga", "As", "Ga", "As", "Ga", "As", "Ga", "As", "As", "As", "As", "As", "Al", "Al", "Al", "Al", "Ga", "Ga", "Ga", "Ga", "As", "As", "As", "As", "As", "As", "As", "As", "Al", "Al", "Al", "Al", "Ga", "Ga", "Ga", "Ga", "As", "As", "As", "As", "As", "Ti", "Ti", "Ti", "Ti", "Ti", "Ti", "Ti", "Ti", "Ti", "Ti", "Ti", "N", "N", "N", "N", "N", "N", "N", "N", "N", "N", "N", "Ti", "Ti", "Ti", "Ti", "Ti", "Ti", "Ti", "Ti", "Ti", "Ti", "Ti", "N", "N", "N", "N", "N", "N", "N", "N", "N", "N", "N", "Ti", "Ti", "Ti", "Ti", "Ti", "Ti", "Ti", "Ti", "Ti", "Ti", "Ti", "N", "N", "N", "N", "N", "N", "N", "N", "N", "N", "N", "Ti", "Ti", "Ti", "Ti", "Ti", "Ti", "Ti", "Ti", "Ti", "Ti", "Ti", "N", "N", "N", "N", "N", "N", "N", "N", "N", "N", "N"], "cartesian_positions_angstrom": [[1.858, 11.501, -18.703], [6.959, 10.449, -18.66], [4.09, 9.412, -18.651], [4.794, 1.216, -18.633], [7.711, 2.225, -18.626], [1.135, 8.385, -18.62], [5.521, 4.287, -18.607], [3.333, 6.337, -18.602], [6.274, 7.389, -18.601], [0.433, 5.331, -18.589], [2.611, 3.283, -18.598], [2.354, 9.754, -17.504], [5.998, 2.554, -17.473], [5.271, 10.791, -17.472], [0.138, 0.512, -17.469], [3.101, 1.567, -17.436], [1.637, 6.695, -17.405], [7.465, 8.728, -17.417], [3.814, 4.633, -17.404], [4.56, 7.733, -17.406], [6.763, 5.675, -17.4], [0.907, 3.612, -17.399], [3.496, 11.11, -16.488], [0.652, 10.186, -16.458], [1.426, 1.845, -16.376], [7.217, 3.93, -16.36], [5.072, 6.05, -16.354], [2.847, 8.101, -16.35], [6.442, 0.796, -16.358], [5.788, 9.115, -16.267], [4.34, 2.976, -16.245], [7.961, 7.029, -16.225], [2.121, 4.992, -16.215], [1.874, 11.323, -14.505], [2.457, 3.022, -14.449], [6.304, 2.389, -14.44], [6.081, 7.319, -14.309], [4.224, 10.083, -14.284], [1.872, 7.106, -14.212], [7.312, 10.514, -14.238], [0.029, 5.256, -14.175], [3.943, 5.322, -14.128], [6.097, 2.964, -12.073], [1.885, 8.365, -12.058], [2.121, 3.057, -12.026], [5.974, 8.248, -11.96], [7.87, 9.758, -12.0], [3.982, 9.635, -11.948], [0.054, 4.358, -11.924], [4.135, 4.414, -11.877], [2.007, 1.399, -10.194], [6.01, 1.421, -10.158], [4.013, 11.317, -10.103], [8.001, 11.333, -10.1], [1.998, 7.09, -9.982], [6.057, 7.034, -9.894], [0.033, 5.674, -9.884], [4.031, 5.728, -9.866], [2.006, 2.759, -8.077], [6.008, 2.789, -8.062], [2.011, 8.536, -8.01], [6.039, 8.555, -7.991], [4.019, 9.941, -8.052], [0.014, 9.956, -8.052], [0.005, 4.167, -7.992], [3.996, 4.188, -7.994], [8.029, 0.0, -6.022], [6.022, 7.089, -6.022], [8.029, 5.667, -6.022], [6.022, 1.422, -6.022], [4.015, 0.0, -6.022], [2.007, 7.089, -6.022], [4.015, 5.667, -6.022], [2.007, 1.422, -6.022], [6.022, 8.5, -4.015], [6.022, 2.833, -4.015], [2.007, 8.5, -4.015], [2.007, 2.833, -4.015], [8.029, 9.911, -4.015], [8.029, 4.245, -4.015], [4.015, 9.911, -4.015], [4.015, 4.245, -4.015], [8.029, 0.0, -2.007], [6.022, 7.089, -2.007], [8.029, 5.667, -2.007], [6.022, 1.422, -2.007], [4.015, 0.0, -2.007], [2.007, 7.089, -2.007], [4.015, 5.667, -2.007], [2.007, 1.422, -2.007], [6.022, 8.5, 0.0], [6.022, 2.833, 0.0], [2.007, 8.5, 0.0], [2.007, 2.833, 0.0], [8.029, 9.911, 0.0], [8.029, 4.245, 0.0], [4.015, 9.911, 0.0], [4.015, 4.245, 0.0], [8.029, 0.0, 2.007], [6.022, 7.089, 2.007], [8.029, 5.667, 2.007], [6.022, 1.422, 2.007], [4.015, 0.0, 2.007], [2.007, 7.089, 2.007], [4.015, 5.667, 2.007], [2.007, 1.422, 2.007], [6.022, 8.5, 4.015], [6.022, 2.833, 4.015], [2.007, 8.5, 4.015], [2.007, 2.833, 4.015], [8.029, 9.911, 4.015], [8.029, 4.245, 4.015], [4.015, 9.911, 4.015], [4.015, 4.245, 4.015], [8.029, 0.0, 6.022], [6.022, 7.089, 6.022], [8.029, 5.667, 6.022], [6.022, 1.422, 6.022], [4.015, 0.0, 6.022], [2.007, 7.089, 6.022], [4.015, 5.667, 6.022], [2.007, 1.422, 6.022], [3.995, 9.901, 8.017], [0.024, 4.222, 8.018], [-0.001, 9.901, 8.014], [3.995, 4.23, 8.025], [6.014, 8.521, 8.008], [6.021, 2.838, 8.036], [1.997, 8.484, 8.057], [2.01, 2.785, 8.062], [3.971, 5.757, 9.938], [0.043, 5.728, 9.942], [4.029, 11.304, 10.019], [7.999, 11.285, 10.027], [6.036, 7.048, 9.961], [6.011, 1.38, 10.044], [1.987, 1.353, 10.114], [2.003, 7.184, 10.15], [3.986, 4.261, 11.846], [7.929, 4.253, 11.876], [4.17, 9.805, 11.969], [7.962, 9.828, 12.018], [1.959, 2.936, 11.988], [5.957, 2.842, 11.98], [6.049, 8.304, 12.014], [2.038, 8.54, 12.33], [7.689, 5.062, 14.128], [3.767, 4.948, 14.137], [4.823, 10.473, 14.22], [7.655, 10.831, 14.226], [1.686, 6.653, 14.216], [5.856, 7.246, 14.297], [5.949, 2.253, 14.364], [2.094, 2.638, 14.401], [2.156, 9.846, 14.567], [1.97, 4.707, 16.202], [4.133, 2.668, 16.203], [6.305, 0.513, 16.233], [7.802, 6.719, 16.229], [7.073, 3.616, 16.29], [2.643, 7.826, 16.314], [5.678, 8.834, 16.338], [4.927, 5.742, 16.324], [1.225, 1.517, 16.377], [3.445, 10.806, 16.452], [0.55, 9.883, 16.491], [3.193, 6.062, 17.361], [5.378, 3.992, 17.351], [4.643, 0.945, 17.387], [7.55, 1.918, 17.38], [0.278, 5.04, 17.384], [0.994, 8.104, 17.42], [2.442, 2.978, 17.41], [3.94, 9.134, 17.449], [6.126, 7.101, 17.443], [6.822, 10.193, 17.472], [1.733, 11.218, 17.515], [5.844, 2.278, 18.562], [1.486, 6.388, 18.577], [3.669, 4.338, 18.568], [6.598, 5.372, 18.577], [4.396, 7.432, 18.594], [0.745, 3.333, 18.582], [7.314, 8.438, 18.614], [2.946, 1.276, 18.614], [5.143, 10.539, 18.644], [8.019, 0.241, 18.648], [2.226, 9.491, 18.683], [2.691, 7.756, 19.825], [7.806, 6.733, 19.815], [4.883, 5.707, 19.803], [3.425, 10.884, 19.846], [0.494, 9.837, 19.848], [5.61, 8.804, 19.831], [4.153, 2.638, 19.809], [1.228, 1.614, 19.826], [6.325, 0.584, 19.832], [1.963, 4.682, 19.801], [7.067, 3.654, 19.8], [1.709, 11.22, 21.04], [6.821, 10.187, 21.04], [3.898, 9.153, 21.034], [2.435, 2.974, 21.022], [7.544, 1.949, 21.026], [4.624, 0.917, 21.032], [3.169, 6.055, 21.014], [0.246, 5.026, 21.017], [5.358, 4.0, 21.012], [0.98, 8.118, 21.031], [6.087, 7.084, 21.024], [2.183, 9.496, 22.22], [7.293, 8.461, 22.214], [4.375, 7.427, 22.209], [2.912, 1.257, 22.222], [-0.008, 0.229, 22.222], [5.102, 10.53, 22.221], [3.646, 4.335, 22.206], [0.724, 3.308, 22.211], [5.832, 2.285, 22.215], [1.455, 6.394, 22.206], [6.564, 5.362, 22.205], [1.194, 1.593, 23.411], [6.306, 0.568, 23.409], [3.386, 10.869, 23.415], [1.928, 4.679, 23.394], [7.036, 3.646, 23.399], [4.117, 2.622, 23.404], [2.655, 7.771, 23.396], [7.759, 6.738, 23.39], [4.843, 5.706, 23.392], [0.466, 9.84, 23.404], [5.573, 8.806, 23.399], [1.679, 11.22, 24.619], [6.784, 10.19, 24.61], [3.87, 9.165, 24.602], [2.408, 2.957, 24.614], [7.519, 1.938, 24.621], [4.6, 0.912, 24.622], [3.13, 6.039, 24.587], [0.225, 5.009, 24.594], [5.326, 3.981, 24.606], [0.943, 8.114, 24.597], [6.061, 7.082, 24.585]]}, "structure_relaxed_in_r2scan": {"lattice_angstrom": [[8.029, 0.0, 0.0], [0.0, 11.333, 0.0], [2.478, -4.034, 44.487]], "species": ["Ti", "Ti", "Ti", "Ti", "Ti", "Ti", "Ti", "Ti", "Ti", "Ti", "Ti", "N", "N", "N", "N", "N", "N", "N", "N", "N", "N", "N", "Ti", "Ti", "Ti", "Ti", "Ti", "Ti", "Ti", "Ti", "Ti", "Ti", "Ti", "As", "As", "As", "As", "Ga", "As", "Ga", "Ga", "Ga", "Al", "Al", "Al", "Al", "As", "As", "As", "As", "As", "As", "Ga", "Ga", "As", "As", "Ga", "Ga", "Al", "Al", "Al", "Al", "As", "As", "As", "As", "Ga", "As", "Ga", "As", "Ga", "As", "Ga", "As", "Al", "Al", "Al", "Al", "As", "As", "As", "As", "Ga", "As", "Ga", "As", "Ga", "As", "Ga", "As", "Al", "Al", "Al", "Al", "As", "As", "As", "As", "Ga", "As", "Ga", "As", "Ga", "As", "Ga", "As", "Al", "Al", "Al", "Al", "As", "As", "As", "As", "Ga", "As", "Ga", "As", "Ga", "As", "Ga", "As", "As", "As", "As", "As", "Al", "Al", "Al", "Al", "Ga", "Ga", "Ga", "Ga", "As", "As", "As", "As", "As", "As", "As", "As", "Al", "Al", "Al", "Al", "Ga", "Ga", "Ga", "Ga", "As", "As", "As", "As", "As", "Ti", "Ti", "Ti", "Ti", "Ti", "Ti", "Ti", "Ti", "Ti", "Ti", "Ti", "N", "N", "N", "N", "N", "N", "N", "N", "N", "N", "N", "Ti", "Ti", "Ti", "Ti", "Ti", "Ti", "Ti", "Ti", "Ti", "Ti", "Ti", "N", "N", "N", "N", "N", "N", "N", "N", "N", "N", "N", "Ti", "Ti", "Ti", "Ti", "Ti", "Ti", "Ti", "Ti", "Ti", "Ti", "Ti", "N", "N", "N", "N", "N", "N", "N", "N", "N", "N", "N", "Ti", "Ti", "Ti", "Ti", "Ti", "Ti", "Ti", "Ti", "Ti", "Ti", "Ti", "N", "N", "N", "N", "N", "N", "N", "N", "N", "N", "N"], "cartesian_positions_angstrom": [[1.865, 11.475, -18.717], [6.968, 10.458, -18.66], [4.085, 9.398, -18.664], [4.807, 1.234, -18.644], [7.724, 2.201, -18.655], [1.156, 8.394, -18.637], [5.547, 4.267, -18.614], [3.35, 6.314, -18.627], [6.299, 7.397, -18.621], [0.447, 5.342, -18.583], [2.62, 3.274, -18.618], [2.373, 9.746, -17.489], [6.009, 2.539, -17.469], [5.28, 10.794, -17.47], [0.147, 0.491, -17.471], [3.11, 1.57, -17.44], [1.649, 6.694, -17.406], [7.484, 8.735, -17.42], [3.828, 4.634, -17.422], [4.572, 7.728, -17.42], [6.772, 5.669, -17.39], [0.92, 3.627, -17.413], [3.51, 11.116, -16.487], [0.673, 10.17, -16.445], [1.422, 1.831, -16.396], [7.218, 3.887, -16.358], [5.08, 6.057, -16.354], [2.857, 8.071, -16.361], [6.448, 0.821, -16.376], [5.813, 9.119, -16.263], [4.33, 2.987, -16.277], [7.951, 7.048, -16.225], [2.151, 5.001, -16.225], [1.891, 11.335, -14.478], [2.409, 3.032, -14.457], [6.258, 2.359, -14.424], [6.048, 7.369, -14.319], [4.303, 10.126, -14.291], [1.858, 7.16, -14.222], [7.29, 10.522, -14.282], [0.068, 5.245, -14.191], [3.957, 5.29, -14.14], [6.089, 2.962, -12.067], [1.868, 8.409, -12.074], [2.106, 3.048, -12.028], [5.967, 8.265, -11.968], [7.854, 9.795, -12.012], [3.976, 9.658, -11.954], [0.048, 4.357, -11.922], [4.12, 4.404, -11.871], [1.998, 1.398, -10.179], [5.999, 1.425, -10.135], [4.005, 11.315, -10.11], [7.986, 11.332, -10.098], [1.983, 7.111, -9.986], [6.05, 7.04, -9.895], [0.027, 5.678, -9.893], [4.013, 5.742, -9.878], [2.003, 2.766, -8.079], [6.003, 2.8, -8.061], [2.006, 8.542, -8.011], [6.034, 8.557, -7.996], [4.016, 9.949, -8.049], [0.008, 9.962, -8.044], [0.003, 4.18, -7.988], [3.989, 4.205, -7.994], [8.029, 0.0, -6.022], [6.022, 7.089, -6.022], [8.029, 5.667, -6.022], [6.022, 1.422, -6.022], [4.015, 0.0, -6.022], [2.007, 7.089, -6.022], [4.015, 5.667, -6.022], [2.007, 1.422, -6.022], [6.022, 8.5, -4.015], [6.022, 2.833, -4.015], [2.007, 8.5, -4.015], [2.007, 2.833, -4.015], [8.029, 9.911, -4.015], [8.029, 4.245, -4.015], [4.015, 9.911, -4.015], [4.015, 4.245, -4.015], [8.029, 0.0, -2.007], [6.022, 7.089, -2.007], [8.029, 5.667, -2.007], [6.022, 1.422, -2.007], [4.015, 0.0, -2.007], [2.007, 7.089, -2.007], [4.015, 5.667, -2.007], [2.007, 1.422, -2.007], [6.022, 8.5, 0.0], [6.022, 2.833, 0.0], [2.007, 8.5, 0.0], [2.007, 2.833, 0.0], [8.029, 9.911, 0.0], [8.029, 4.245, 0.0], [4.015, 9.911, 0.0], [4.015, 4.245, 0.0], [8.029, 0.0, 2.007], [6.022, 7.089, 2.007], [8.029, 5.667, 2.007], [6.022, 1.422, 2.007], [4.015, 0.0, 2.007], [2.007, 7.089, 2.007], [4.015, 5.667, 2.007], [2.007, 1.422, 2.007], [6.022, 8.5, 4.015], [6.022, 2.833, 4.015], [2.007, 8.5, 4.015], [2.007, 2.833, 4.015], [8.029, 9.911, 4.015], [8.029, 4.245, 4.015], [4.015, 9.911, 4.015], [4.015, 4.245, 4.015], [8.029, 0.0, 6.022], [6.022, 7.089, 6.022], [8.029, 5.667, 6.022], [6.022, 1.422, 6.022], [4.015, 0.0, 6.022], [2.007, 7.089, 6.022], [4.015, 5.667, 6.022], [2.007, 1.422, 6.022], [4.01, 9.898, 8.006], [0.029, 4.232, 8.012], [0.009, 9.9, 8.001], [4.005, 4.24, 8.018], [6.028, 8.514, 8.018], [6.03, 2.843, 8.036], [2.009, 8.486, 8.06], [2.016, 2.793, 8.059], [3.996, 5.764, 9.941], [0.057, 5.716, 9.957], [4.046, 11.297, 10.009], [8.009, 11.274, 10.017], [6.058, 7.056, 9.977], [6.029, 1.373, 10.019], [2.001, 1.339, 10.077], [2.018, 7.181, 10.15], [4.021, 4.247, 11.825], [7.979, 4.232, 11.879], [4.166, 9.832, 11.961], [7.993, 9.838, 12.002], [2.008, 2.904, 11.967], [5.996, 2.839, 11.957], [6.056, 8.334, 12.044], [2.056, 8.541, 12.341], [7.708, 5.034, 14.145], [3.779, 4.775, 14.163], [4.774, 10.668, 14.213], [7.64, 10.821, 14.223], [1.767, 6.6, 14.234], [5.843, 7.228, 14.297], [6.036, 2.242, 14.348], [2.234, 2.446, 14.356], [2.157, 9.715, 14.576], [1.931, 4.655, 16.2], [4.138, 2.63, 16.208], [6.277, 0.522, 16.228], [7.799, 6.696, 16.229], [7.038, 3.608, 16.315], [2.633, 7.817, 16.348], [5.658, 8.81, 16.336], [4.898, 5.761, 16.318], [1.194, 1.594, 16.391], [3.409, 10.828, 16.426], [0.533, 9.883, 16.478], [3.17, 6.033, 17.37], [5.347, 3.999, 17.353], [4.612, 0.928, 17.396], [7.514, 1.925, 17.407], [0.247, 5.038, 17.396], [0.969, 8.095, 17.417], [2.419, 2.971, 17.403], [3.924, 9.151, 17.432], [6.102, 7.115, 17.426], [6.804, 10.19, 17.449], [1.701, 11.243, 17.472], [5.806, 2.262, 18.582], [1.456, 6.381, 18.582], [3.633, 4.321, 18.564], [6.558, 5.395, 18.582], [4.369, 7.45, 18.616], [0.721, 3.353, 18.607], [7.295, 8.415, 18.617], [2.921, 1.266, 18.626], [5.131, 10.522, 18.636], [8.012, 0.256, 18.65], [2.207, 9.512, 18.682], [2.673, 7.765, 19.828], [7.782, 6.734, 19.816], [4.866, 5.715, 19.805], [3.406, 10.89, 19.854], [0.482, 9.846, 19.85], [5.598, 8.816, 19.835], [4.131, 2.64, 19.817], [1.211, 1.615, 19.842], [6.307, 0.581, 19.838], [1.943, 4.687, 19.809], [7.042, 3.659, 19.807], [1.702, 11.235, 21.081], [6.831, 10.21, 21.061], [3.891, 9.164, 21.056], [2.421, 2.974, 21.034], [7.546, 1.958, 21.06], [4.611, 0.925, 21.039], [3.171, 6.074, 21.031], [0.226, 5.04, 21.031], [5.358, 4.021, 21.044], [0.985, 8.148, 21.052], [6.077, 7.106, 21.047], [2.185, 9.507, 22.235], [7.291, 8.476, 22.228], [4.366, 7.443, 22.223], [2.918, 1.275, 22.241], [-0.01, 0.241, 22.241], [5.102, 10.545, 22.237], [3.634, 4.346, 22.221], [0.723, 3.335, 22.228], [5.828, 2.289, 22.235], [1.45, 6.412, 22.222], [6.562, 5.381, 22.218], [1.188, 1.601, 23.413], [6.327, 0.579, 23.428], [3.385, 10.877, 23.43], [1.942, 4.697, 23.415], [7.037, 3.667, 23.405], [4.129, 2.651, 23.431], [2.663, 7.787, 23.406], [7.748, 6.741, 23.399], [4.852, 5.722, 23.385], [0.47, 9.848, 23.408], [5.566, 8.805, 23.403], [1.692, 11.242, 24.65], [6.8, 10.22, 24.64], [3.881, 9.187, 24.628], [2.422, 2.983, 24.645], [7.536, 1.964, 24.653], [4.613, 0.941, 24.652], [3.144, 6.06, 24.609], [0.24, 5.04, 24.623], [5.338, 4.008, 24.625], [0.952, 8.134, 24.622], [6.07, 7.104, 24.613]]}}, {"contact_face": "(311)", "contact_strains_percent": [5.6, -3.3], "area_angstrom2": 91.0, "formula": "Al24As55Ga27N54Ti60", "electron_barrier_eV": 0.89, "hole_barrier_eV": 0.85, "interface_energy_J_per_m2": 1.86, "rough_electron_barriers_at_the_semiconductors_upper_and_lower_faces_from_the_field_in_its_middle_eV": [0.96, 0.81], "k_mesh": [4, 2, 1], "largest_force_eV_per_angstrom": 0.11, "relaxation_settled": true, "thickest_mixed_layer_angstrom": 0.0, "contact_atoms": 114, "contact_atoms_over_3.6_angstrom_from_the_semiconductors": 73, "structure_from_the_learned_potential": {"lattice_angstrom": [[4.015, 5.667, 0.0], [-12.044, 5.667, 0.0], [3.329, -2.28, 39.722]], "species": ["N", "N", "N", "N", "N", "N", "Ti", "Ti", "Ti", "Ti", "Ti", "Ti", "N", "N", "N", "N", "N", "N", "Ti", "Ti", "Ti", "Ti", "Ti", "Ti", "N", "N", "N", "N", "N", "N", "Ti", "Ti", "Ti", "Ti", "Ti", "Ti", "As", "As", "As", "Ga", "Ga", "Ga", "As", "As", "As", "Al", "Al", "Al", "As", "Al", "As", "As", "Ga", "Ga", "As", "As", "As", "Ga", "Ga", "Al", "Al", "Al", "Al", "As", "As", "As", "As", "Ga", "As", "Ga", "As", "Ga", "As", "Ga", "As", "Al", "Al", "Al", "Al", "As", "As", "As", "As", "Ga", "As", "Ga", "As", "Ga", "As", "Ga", "As", "Al", "Al", "Al", "Al", "As", "As", "As", "As", "Ga", "As", "Ga", "As", "Ga", "As", "Ga", "As", "Al", "Al", "Al", "Al", "As", "As", "As", "As", "Ga", "As", "Ga", "As", "Ga", "As", "Ga", "As", "As", "As", "As", "As", "Al", "Al", "Al", "Al", "Ga", "Ga", "Ga", "Ga", "As", "As", "As", "As", "As", "As", "As", "Ti", "Ti", "Ti", "Ti", "Ti", "Ti", "N", "N", "N", "N", "N", "N", "Ti", "Ti", "Ti", "Ti", "Ti", "Ti", "N", "N", "N", "N", "N", "N", "Ti", "Ti", "Ti", "Ti", "Ti", "Ti", "N", "N", "N", "N", "N", "N", "Ti", "Ti", "Ti", "Ti", "Ti", "Ti", "N", "N", "N", "N", "N", "N", "Ti", "Ti", "Ti", "Ti", "Ti", "Ti", "N", "N", "N", "N", "N", "N", "Ti", "Ti", "Ti", "Ti", "Ti", "Ti", "N", "N", "N", "N", "N", "N", "Ti", "Ti", "Ti", "Ti", "Ti", "Ti"], "cartesian_positions_angstrom": [[-1.398, 4.037, -18.908], [-0.731, 1.195, -18.904], [-2.082, 6.863, -18.894], [-8.093, 9.694, -18.892], [-6.762, 4.026, -18.876], [-7.432, 6.851, -18.875], [2.217, 5.052, -18.312], [-2.465, 2.237, -18.31], [-3.821, 7.905, -18.292], [-3.144, 5.043, -18.298], [-9.151, 7.897, -18.292], [-8.502, 5.043, -18.272], [0.519, 6.106, -17.621], [-10.177, 6.104, -17.586], [-4.835, 6.085, -17.568], [1.2, 3.268, -17.576], [-4.164, 3.262, -17.555], [-5.507, 8.918, -17.544], [-5.99, 4.235, -17.01], [-0.595, 4.279, -17.025], [-7.29, 9.922, -17.008], [0.103, 1.444, -16.981], [-1.238, 7.108, -16.957], [-6.596, 7.082, -16.91], [-1.511, 2.519, -16.448], [-2.21, 5.308, -16.416], [-2.916, 8.172, -16.372], [-8.235, 8.172, -16.36], [3.159, 5.333, -16.363], [-7.576, 5.3, -16.33], [1.594, 6.415, -15.93], [-3.757, 6.426, -15.9], [-9.134, 6.428, -15.878], [2.228, 3.573, -15.843], [-3.11, 3.543, -15.802], [-4.51, 9.233, -15.784], [-0.93, 7.76, -14.308], [-5.606, 7.262, -14.294], [-10.879, 7.426, -14.265], [0.423, 4.911, -14.141], [-6.402, 10.559, -14.092], [-4.301, 5.009, -13.881], [-2.639, 1.778, -13.696], [-8.081, 4.293, -12.321], [-7.93, 9.805, -12.251], [-10.081, 8.489, -12.187], [-2.052, 8.564, -12.09], [-5.907, 8.361, -12.052], [-0.043, 4.244, -11.894], [-2.103, 2.952, -11.688], [-4.124, 4.292, -11.636], [-9.987, 7.064, -10.165], [-7.944, 11.255, -10.172], [-8.025, 5.569, -10.173], [-2.03, 7.136, -10.062], [-6.079, 7.073, -10.001], [-1.943, 1.337, -9.933], [-0.013, 5.739, -9.965], [-4.048, 5.801, -9.801], [-10.021, 8.462, -8.081], [-6.052, 8.514, -8.018], [-2.02, 8.526, -8.022], [-1.97, 2.824, -7.987], [-8.038, 9.918, -8.082], [-8.049, 4.247, -8.072], [0.018, 4.233, -8.031], [-3.994, 4.218, -7.967], [-8.029, 5.667, -6.022], [-6.022, 7.089, -6.022], [-4.015, 5.667, -6.022], [-2.007, 7.089, -6.022], [4.015, 5.667, -6.022], [-10.037, 7.089, -6.022], [0.0, 5.667, -6.022], [-2.007, 1.422, -6.022], [-6.022, 8.5, -4.015], [-6.022, 2.833, -4.015], [2.007, 2.833, -4.015], [-2.007, 2.833, -4.015], [-8.029, 4.245, -4.015], [-4.015, 4.245, -4.015], [-8.029, 9.911, -4.015], [0.0, 4.245, -4.015], [-8.029, 5.667, -2.007], [-6.022, 7.089, -2.007], [-4.015, 5.667, -2.007], [-2.007, 7.089, -2.007], [4.015, 5.667, -2.007], [-10.037, 7.089, -2.007], [0.0, 5.667, -2.007], [-2.007, 1.422, -2.007], [-6.022, 8.5, 0.0], [-6.022, 2.833, 0.0], [-10.037, 8.5, 0.0], [-2.007, 2.833, 0.0], [-8.029, 4.245, 0.0], [-4.015, 4.245, 0.0], [-8.029, 9.911, 0.0], [0.0, 4.245, 0.0], [-8.029, 5.667, 2.007], [-6.022, 7.089, 2.007], [-4.015, 5.667, 2.007], [-2.007, 7.089, 2.007], [4.015, 5.667, 2.007], [-10.037, 7.089, 2.007], [0.0, 5.667, 2.007], [-2.007, 1.422, 2.007], [-6.022, 8.5, 4.015], [-6.022, 2.833, 4.015], [-10.037, 8.5, 4.015], [-2.007, 2.833, 4.015], [-8.029, 4.245, 4.015], [-4.015, 4.245, 4.015], [-8.029, 9.911, 4.015], [0.0, 4.245, 4.015], [-8.029, 5.667, 6.022], [-6.022, 7.089, 6.022], [-4.015, 5.667, 6.022], [-2.007, 7.089, 6.022], [4.015, 5.667, 6.022], [-10.037, 7.089, 6.022], [0.0, 5.667, 6.022], [-2.007, 1.422, 6.022], [-4.045, 4.171, 7.937], [0.019, 4.297, 7.971], [-8.074, 4.075, 7.995], [-7.976, 9.988, 8.04], [-9.988, 8.588, 8.013], [-1.954, 2.846, 8.054], [-2.013, 8.394, 8.112], [-6.12, 8.397, 8.148], [-8.349, 5.65, 9.786], [0.131, 5.837, 9.871], [-4.071, 5.616, 9.858], [-11.824, 5.967, 9.887], [-1.899, 1.612, 10.187], [-9.89, 7.463, 10.155], [-2.081, 6.998, 10.247], [-6.192, 6.906, 10.409], [-6.37, 9.984, 11.277], [0.449, 4.073, 11.45], [-4.789, 4.001, 11.472], [-7.48, 8.05, 12.627], [-1.497, 5.236, 12.667], [-0.91, 2.393, 12.638], [-6.794, 5.228, 12.652], [-2.139, 8.074, 12.684], [-8.214, 10.832, 12.744], [-3.695, 9.155, 13.183], [-8.389, 6.326, 13.198], [-2.347, 3.491, 13.262], [-3.071, 6.329, 13.248], [2.275, 6.307, 13.25], [-9.048, 9.129, 13.247], [-5.368, 10.233, 13.778], [1.281, 4.53, 13.832], [-4.038, 4.55, 13.861], [-9.964, 7.403, 13.892], [-4.624, 7.41, 13.905], [0.699, 7.39, 13.934], [-6.442, 8.38, 14.391], [-5.772, 5.566, 14.415], [-0.441, 5.553, 14.425], [0.239, 2.69, 14.418], [-11.137, 5.555, 14.425], [-5.113, 2.71, 14.466], [-7.454, 6.586, 15.115], [-2.11, 6.588, 15.144], [-1.423, 3.762, 15.153], [-0.776, 0.927, 15.145], [-6.795, 3.771, 15.142], [-8.128, 9.409, 15.152], [-8.522, 4.793, 15.729], [-3.839, 7.628, 15.751], [-9.192, 7.613, 15.741], [-2.508, 1.952, 15.763], [2.188, 4.783, 15.762], [-3.156, 4.791, 15.776], [1.125, 2.984, 16.351], [0.457, 5.803, 16.362], [-4.233, 2.991, 16.373], [-4.897, 5.815, 16.352], [-5.569, 8.663, 16.331], [-10.248, 5.808, 16.334], [-0.547, 4.028, 17.041], [-1.215, 6.863, 17.043], [-5.902, 4.036, 17.037], [-6.566, 6.869, 17.022], [-7.235, 9.701, 17.029], [0.124, 1.196, 17.03], [3.086, 5.066, 17.65], [-1.602, 2.231, 17.652], [-2.267, 5.065, 17.664], [-2.94, 7.904, 17.646], [-7.62, 5.07, 17.638], [-8.289, 7.901, 17.631], [1.382, 6.099, 18.295], [-3.301, 3.266, 18.304], [-3.968, 6.1, 18.298], [-4.638, 8.936, 18.283], [-9.32, 6.102, 18.281], [2.051, 3.267, 18.283], [-11.03, 7.136, 18.922], [0.343, 4.3, 18.93], [-0.325, 7.133, 18.949], [-5.008, 4.3, 18.937], [-5.675, 7.135, 18.929], [-6.343, 9.969, 18.919], [-0.708, 2.501, 19.545], [-1.377, 5.331, 19.556], [-2.045, 8.165, 19.553], [-6.723, 5.336, 19.543], [-7.397, 8.171, 19.533], [-8.063, 11.006, 19.537], [-9.077, 9.23, 20.223], [2.301, 6.38, 20.237], [-2.386, 3.553, 20.253], [-3.052, 6.373, 20.259], [-3.713, 9.221, 20.239], [-8.395, 6.385, 20.232]]}, "structure_relaxed_in_r2scan": {"lattice_angstrom": [[4.015, 5.667, 0.0], [-12.044, 5.667, 0.0], [3.307, -2.319, 39.739]], "species": ["N", "N", "N", "N", "N", "N", "Ti", "Ti", "Ti", "Ti", "Ti", "Ti", "N", "N", "N", "N", "N", "N", "Ti", "Ti", "Ti", "Ti", "Ti", "Ti", "N", "N", "N", "N", "N", "N", "Ti", "Ti", "Ti", "Ti", "Ti", "Ti", "As", "As", "As", "Ga", "Ga", "Ga", "As", "As", "As", "Al", "Al", "Al", "As", "Al", "As", "As", "Ga", "Ga", "As", "As", "As", "Ga", "Ga", "Al", "Al", "Al", "Al", "As", "As", "As", "As", "Ga", "As", "Ga", "As", "Ga", "As", "Ga", "As", "Al", "Al", "Al", "Al", "As", "As", "As", "As", "Ga", "As", "Ga", "As", "Ga", "As", "Ga", "As", "Al", "Al", "Al", "Al", "As", "As", "As", "As", "Ga", "As", "Ga", "As", "Ga", "As", "Ga", "As", "Al", "Al", "Al", "Al", "As", "As", "As", "As", "Ga", "As", "Ga", "As", "Ga", "As", "Ga", "As", "As", "As", "As", "As", "Al", "Al", "Al", "Al", "Ga", "Ga", "Ga", "Ga", "As", "As", "As", "As", "As", "As", "As", "Ti", "Ti", "Ti", "Ti", "Ti", "Ti", "N", "N", "N", "N", "N", "N", "Ti", "Ti", "Ti", "Ti", "Ti", "Ti", "N", "N", "N", "N", "N", "N", "Ti", "Ti", "Ti", "Ti", "Ti", "Ti", "N", "N", "N", "N", "N", "N", "Ti", "Ti", "Ti", "Ti", "Ti", "Ti", "N", "N", "N", "N", "N", "N", "Ti", "Ti", "Ti", "Ti", "Ti", "Ti", "N", "N", "N", "N", "N", "N", "Ti", "Ti", "Ti", "Ti", "Ti", "Ti", "N", "N", "N", "N", "N", "N", "Ti", "Ti", "Ti", "Ti", "Ti", "Ti"], "cartesian_positions_angstrom": [[-1.404, 4.031, -18.913], [-0.725, 1.197, -18.912], [-2.083, 6.857, -18.904], [-8.088, 9.697, -18.905], [-6.754, 4.027, -18.883], [-7.434, 6.853, -18.892], [2.236, 5.057, -18.337], [-2.461, 2.228, -18.323], [-3.81, 7.884, -18.304], [-3.133, 5.049, -18.312], [-9.146, 7.894, -18.31], [-8.467, 5.073, -18.301], [0.532, 6.1, -17.612], [-10.166, 6.104, -17.575], [-4.825, 6.086, -17.571], [1.198, 3.269, -17.579], [-4.155, 3.265, -17.561], [-5.493, 8.931, -17.552], [-5.981, 4.228, -17.017], [-0.618, 4.257, -17.043], [-7.312, 9.89, -17.044], [0.07, 1.418, -17.028], [-1.263, 7.098, -16.99], [-6.616, 7.067, -16.964], [-1.519, 2.509, -16.452], [-2.22, 5.293, -16.412], [-2.929, 8.167, -16.414], [-8.238, 8.164, -16.391], [3.163, 5.324, -16.37], [-7.576, 5.295, -16.329], [1.606, 6.416, -15.93], [-3.758, 6.416, -15.884], [-9.123, 6.439, -15.878], [2.227, 3.58, -15.88], [-3.111, 3.543, -15.814], [-4.497, 9.221, -15.834], [-1.028, 7.823, -14.307], [-5.617, 7.313, -14.314], [-10.874, 7.469, -14.249], [0.45, 4.825, -14.188], [-6.401, 10.528, -14.119], [-4.378, 4.96, -13.9], [-2.761, 1.797, -13.693], [-8.082, 4.317, -12.271], [-7.919, 9.8, -12.236], [-10.071, 8.468, -12.164], [-2.065, 8.587, -12.05], [-5.896, 8.363, -12.047], [-0.022, 4.238, -11.901], [-2.101, 2.975, -11.719], [-4.129, 4.306, -11.623], [-9.98, 7.07, -10.124], [-7.938, 11.266, -10.171], [-8.025, 5.568, -10.14], [-2.022, 7.132, -10.048], [-6.079, 7.082, -9.986], [-1.938, 1.353, -9.946], [-0.001, 5.74, -9.984], [-4.046, 5.814, -9.79], [-10.023, 8.475, -8.076], [-6.049, 8.521, -8.015], [-2.016, 8.524, -8.024], [-1.967, 2.826, -7.998], [-8.036, 9.933, -8.073], [-8.043, 4.251, -8.045], [0.018, 4.25, -8.029], [-3.991, 4.223, -7.963], [-8.029, 5.667, -6.022], [-6.022, 7.089, -6.022], [-4.015, 5.667, -6.022], [-2.007, 7.089, -6.022], [4.015, 5.667, -6.022], [-10.037, 7.089, -6.022], [0.0, 5.667, -6.022], [-2.007, 1.422, -6.022], [-6.022, 8.5, -4.015], [-6.022, 2.833, -4.015], [2.007, 2.833, -4.015], [-2.007, 2.833, -4.015], [-8.029, 4.245, -4.015], [-4.015, 4.245, -4.015], [-8.029, 9.911, -4.015], [0.0, 4.245, -4.015], [-8.029, 5.667, -2.007], [-6.022, 7.089, -2.007], [-4.015, 5.667, -2.007], [-2.007, 7.089, -2.007], [4.015, 5.667, -2.007], [-10.037, 7.089, -2.007], [0.0, 5.667, -2.007], [-2.007, 1.422, -2.007], [-6.022, 8.5, 0.0], [-6.022, 2.833, 0.0], [-10.037, 8.5, 0.0], [-2.007, 2.833, 0.0], [-8.029, 4.245, 0.0], [-4.015, 4.245, 0.0], [-8.029, 9.911, 0.0], [0.0, 4.245, 0.0], [-8.029, 5.667, 2.007], [-6.022, 7.089, 2.007], [-4.015, 5.667, 2.007], [-2.007, 7.089, 2.007], [4.015, 5.667, 2.007], [-10.037, 7.089, 2.007], [0.0, 5.667, 2.007], [-2.007, 1.422, 2.007], [-6.022, 8.5, 4.015], [-6.022, 2.833, 4.015], [-10.037, 8.5, 4.015], [-2.007, 2.833, 4.015], [-8.029, 4.245, 4.015], [-4.015, 4.245, 4.015], [-8.029, 9.911, 4.015], [0.0, 4.245, 4.015], [-8.029, 5.667, 6.022], [-6.022, 7.089, 6.022], [-4.015, 5.667, 6.022], [-2.007, 7.089, 6.022], [4.015, 5.667, 6.022], [-10.037, 7.089, 6.022], [0.0, 5.667, 6.022], [-2.007, 1.422, 6.022], [-4.044, 4.177, 7.937], [0.025, 4.3, 7.963], [-8.079, 4.074, 7.985], [-7.985, 10.012, 8.04], [-9.982, 8.6, 7.993], [-1.951, 2.853, 8.053], [-2.012, 8.395, 8.119], [-6.137, 8.403, 8.151], [-8.375, 5.67, 9.768], [0.14, 5.846, 9.86], [-4.094, 5.634, 9.872], [-11.833, 5.999, 9.899], [-1.91, 1.634, 10.173], [-9.902, 7.486, 10.132], [-2.073, 6.989, 10.216], [-6.224, 6.928, 10.37], [-6.339, 10.03, 11.304], [0.46, 4.112, 11.458], [-4.766, 4.008, 11.49], [-7.453, 8.054, 12.66], [-1.469, 5.256, 12.719], [-0.877, 2.394, 12.646], [-6.76, 5.252, 12.686], [-2.128, 8.068, 12.677], [-8.185, 10.86, 12.787], [-3.672, 9.17, 13.215], [-8.377, 6.336, 13.198], [-2.33, 3.502, 13.284], [-3.058, 6.341, 13.251], [2.296, 6.315, 13.256], [-9.019, 9.139, 13.272], [-5.323, 10.259, 13.804], [1.319, 4.544, 13.84], [-3.998, 4.566, 13.878], [-9.968, 7.415, 13.867], [-4.618, 7.416, 13.901], [0.695, 7.402, 13.9], [-6.446, 8.385, 14.401], [-5.772, 5.561, 14.424], [-0.438, 5.546, 14.442], [0.241, 2.697, 14.422], [-11.147, 5.537, 14.447], [-5.117, 2.714, 14.46], [-7.46, 6.577, 15.148], [-2.108, 6.591, 15.176], [-1.423, 3.759, 15.164], [-0.788, 0.931, 15.177], [-6.786, 3.782, 15.156], [-8.143, 9.404, 15.177], [-8.517, 4.795, 15.739], [-3.84, 7.628, 15.745], [-9.202, 7.608, 15.733], [-2.52, 1.948, 15.748], [2.199, 4.792, 15.772], [-3.145, 4.797, 15.781], [1.126, 2.983, 16.347], [0.444, 5.803, 16.347], [-4.226, 2.986, 16.371], [-4.915, 5.811, 16.342], [-5.569, 8.662, 16.328], [-10.266, 5.807, 16.327], [-0.548, 4.026, 17.055], [-1.21, 6.856, 17.059], [-5.899, 4.028, 17.05], [-6.566, 6.863, 17.043], [-7.238, 9.693, 17.047], [0.124, 1.189, 17.05], [3.077, 5.056, 17.657], [-1.605, 2.224, 17.651], [-2.278, 5.061, 17.656], [-2.947, 7.889, 17.648], [-7.631, 5.057, 17.638], [-8.297, 7.884, 17.633], [1.375, 6.084, 18.294], [-3.306, 3.251, 18.314], [-3.975, 6.086, 18.291], [-4.646, 8.919, 18.294], [-9.33, 6.084, 18.284], [2.044, 3.249, 18.296], [-11.037, 7.12, 18.928], [0.339, 4.267, 18.946], [-0.326, 7.125, 18.939], [-5.002, 4.279, 18.954], [-5.672, 7.109, 18.938], [-6.345, 9.943, 18.937], [-0.717, 2.476, 19.544], [-1.377, 5.311, 19.556], [-2.05, 8.141, 19.545], [-6.731, 5.312, 19.539], [-7.405, 8.145, 19.527], [-8.072, 10.976, 19.54], [-9.074, 9.195, 20.246], [2.296, 6.341, 20.254], [-2.38, 3.52, 20.264], [-3.061, 6.333, 20.26], [-3.701, 9.193, 20.245], [-8.403, 6.356, 20.24]]}}], "notes_on_the_results": {"notes": ["in cell 3 the two interfaces together are rich in the semiconductor's anions, as the search could choose among a face's endings and add atoms; a real contact with fewer to draw on could have another barrier", "the search could add or remove atoms at the chemical potentials given, as if from a reservoir, and the interface energy includes what that gained; had the two crystals been their only source, with pure elements left over or the alloy's proportions shifted, the same cells would give 2.80 J/m², or less if those elements reacted in turn"]}, "run_times": ["structure search with the learned potential PET-MAD, 6 runs (120 to 255 atoms): 582 to 1,165 s each on 16 vCPUs (AMD EPYC, Intel Xeon).", "r²SCAN relaxation in our DFT code, 2 runs (202 to 220 atoms): 318 to 337 s each on 16 vCPUs (AMD EPYC).", "r²SCAN single point in our DFT code (202 atoms): 536 s on 60 vCPUs (Intel Xeon).", "r²SCAN relaxation in our DFT code (243 atoms): 250 s on 60 vCPUs (Intel Xeon).", "r²SCAN single point in our DFT code, 2 runs (220 to 243 atoms): 126 to 206 s each on 60 vCPUs (AMD EPYC, Intel Xeon)."]}